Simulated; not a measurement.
{"formula": "WTe2", "space_group": "Pmn2_1", "property": "relaxed structure and ground state", "method": {"name": "LDA", "program": "dft", "in_general": "The crystal is relaxed with density functional theory in a plane-wave PAW code, using LDA, the local density approximation, with spin. DFT starts from a learned potential's guess (PET-MAD or PET-OMat) where that lies near the starting structure, and from the starting structure too where the guess goes far. A few collinear magnetic orders are tried wherever a moment survives, and the relaxation keeps the starting symmetry unless such an order lowers it. All this is at 0 K, for perfectly ordered crystals, without zero-point energy, spin–orbit coupling, a Hubbard U or long-range dispersion forces.", "caveats": ["Its PAW files were made for PBE, and in tests two programs' LDA formation energies typically differed by 0.01 eV per atom, and by 0.02 in oxides."]}, "values": {"volume_Å3_per_atom": 24.66, "density_g_per_cm3": 9.86, "formation_energy_eV_per_atom": -0.11, "band_gap_eV": 0.0, "magnetic_order": "none"}, "structure": {"cell": {"a": 3.446, "b": 6.216, "c": 13.812}, "sites": [["W", "2a", 0, 0.0429, 0], ["W", "2a", 0, 0.6017, 0.4842], ["Te", "2a", 0, 0.2064, 0.3882], ["Te", "2a", 0, 0.2991, 0.842], ["Te", "2a", 0, 0.6476, 0.0958], ["Te", "2a", 0, 0.8559, 0.6422]], "relaxed_in": "LDA", "starting_structure": "a calculated one from the Materials Project", "before_relaxation": {"space_group": "Pmn2_1", "cell": {"a": 3.519, "b": 6.302, "c": 15.006}, "sites": [["W", "2a", 0, 0.044, 0], ["W", "2a", 0, 0.6004, 0.4856], ["Te", "2a", 0, 0.2042, 0.3955], ["Te", "2a", 0, 0.3027, 0.8545], ["Te", "2a", 0, 0.648, 0.0901], ["Te", "2a", 0, 0.8577, 0.6312]]}}, "notes_on_the_results": {"notes": ["Relaxed WTe₂: space group Pmn2_1, 12 atoms in the primitive cell, 24.66 Å³ per atom, 9.86 g/cm³", "Neighbours: W1 has 6 Te at 2.69 to 2.79 Å and 4 W (2 at 2.81 and 2 at 3.45 Å) [WTe₆ octahedron, angles 76 to 117°]. W2 has 6 Te at 2.68 to 2.79 Å and 4 W (2 at 2.81 and 2 at 3.45 Å) [WTe₆ octahedron, angles 77 to 117°]. Te1 has 3 W (2 at 2.78 and 1 at 2.79 Å). Te2 has 3 W (2 at 2.68 and 1 at 2.70 Å). Te3 has 3 W (2 at 2.78 and 1 at 2.79 Å). Te4 has 3 W at 2.69 Å.", "The strongest bonds, judged by their lengths, form layers, and the shortest contact between those is Te–Te at 3.83 Å.", "Formation energy: −0.110 eV per atom, from bcc W (space group Im-3m) and trigonal Te (space group P3_121).", "Magnetism: no moments. No lower state came from starting with parallel spins.", "Band gap (LDA): none, as the valence and conduction bands overlap, by at least 0.26 eV. The density of states at the Fermi level, averaged over about 0.1 eV, is 0.22 per eV per atom."]}, "run_times": {"this_calculation": ["LDA single point, 4 runs (12 atoms): from 13 s (30 k-points, spin-polarised) to 26 s (112 k-points, spin-polarised, light settings) on 4 vCPUs (AMD EPYC), summing to 73 s.", "LDA relaxation, 3 runs (12 atoms): from 18 s (140 k-points, 7 steps) to 55 s (288 k-points, 5 steps) on 16 vCPUs, summing to 98 s.", "LDA single point with band energies, 2 runs (12 atoms, 160 k-points): 21 s (bands at 156 k-points) and 87 s (bands at 461 k-points) on 16 vCPUs.", "LDA single point with band energies, 2 runs (12 atoms, 160 k-points): 29 s (bands at 17 k-points) and 35 s (bands at 14 k-points) on 4 vCPUs (AMD EPYC).", "Together these used 64 vCPU-minutes."]}}